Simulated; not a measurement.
{"formula": "KNaOsBr6", "space_group": "P-31c", "property": "band gap", "method": {"name": "HSE06, without phonons or spin–orbit coupling", "program": "dft", "known_error": "In our one test on a magnet of a 4d or 5d metal HSE06's gap was about 2 eV wider than the measured one, and in 44 magnetic insulators of 3d metals it missed by 0.7 eV on average."}, "notes": ["Whether the gap is direct is judged in the zone of the magnetic cell, which is twice as large as the crystal's primitive cell and folds its bands.", "Spin–orbit coupling, which is left out, may change this gap.", "The remaining notes are on the crystal's structure and ground state.", "The magnetic orders were compared without spin–orbit coupling, which is strong on Os, and can change which is lowest.", "r²SCAN+rVV10 can choose the wrong magnetic order, or give one to a crystal that really has none."], "caution": "The crystal's structure or ground state is in some doubt; see the notes after the results.", "structure": {"cell": {"a": 7.178, "c": 12.91}, "sites": [["K", "2b", 0, 0, 0], ["Na", "2c", "1/3", "2/3", 0.25], ["Os", "2d", "2/3", "1/3", 0.25], ["Br", "12i", 0.0446, 0.391, 0.6375]], "relaxed_in": "r²SCAN+rVV10", "starting_structure": "a calculated one from the Alexandria database"}, "values": {"band_gap_eV": 1.49, "gap_type": "indirect, but nearly direct", "least_direct_gap_eV": 1.51, "band_gap_with_spin_orbit_eV": null}, "ground_state": {"method": "r²SCAN+rVV10", "program": "dft", "energy_above_hull_meV_per_atom": 64, "band_gap_eV": 0.43, "band_gap_with_spin_orbit_eV": 0.44, "magnetic_order": "antiferromagnetic"}, "notes_on_the_results": {"notes": ["HSE06 with spin–orbit coupling isn't set up here for magnets. The change that the coupling makes in r²SCAN+rVV10 would leave a gap of 1.49 eV, but what it does to this partly filled shell there needn't hold in HSE06.", "The remaining notes are on the crystal's structure and ground state.", "In its magnetic order, a distortion strains the crystal by up to 0.6% and shifts atoms by up to 0.05 Å, which is averaged out in the structure that is given.", "By the formula's charges, its Os has four 5d electrons, and in an octahedron spin–orbit coupling usually leaves such an ion with no moment (J = 0). So the real crystal may well have no moments on Os, and no order of them. In our tests K₂OsBr₆ and Ba₂YIrO₆ kept their moments even with the coupling, though both are really non-magnetic (Warzanowski et al., doi:10.1103/PhysRevB.108.125120, 2023; and Hammerath et al., arXiv:1707.06027, 2017)."]}, "run_times": {"this_property": ["HSE06 single point with band energies (36 atoms, 6 k-points, bands at 6 k-points, spin-polarised): 1.9 min on 32 vCPUs (Intel Xeon)."]}}